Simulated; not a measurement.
{"formula": "La2MoO6", "space_group": "I-42m", "property": "core-level shift in X-ray photoemission", "of": {"line": "O 1s", "reference": "IrO₂, in space group 136"}, "method": {"name": "r²SCAN without spin–orbit coupling, with a core electron taken out of one atom in a supercell of 72 atoms, and the valence electrons relaxed (ΔSCF). Our own script subtracts the reference crystal's result", "program": "VASP 6.6.1, with our DFT code and pydefect 0.10.1 for a charged supercell's images", "known_error": "In our tests on 16 lines of oxides with a gap, 11 shifts were 0.4 to 1.5 eV above the measured ones, by 1.1 on average, and the others, which were Ti's and those of the narrow-gap Bi₂O₂Se, were up to 0.8 below them."}, "notes": ["The hole leaves the supercell charged. The screening part includes a correction of +0.42 eV for its periodic images, with the electrons' permittivity of 3.9 that our DFT code gives in r²SCAN.", "Counted from the valence band's top, as the known error's measurements of such crystals are too, a shift tells as much of that top as of the atom's charge. Counted from the Fermi level, as most spectra are, the line would lie higher by up to that top's real distance from the conduction band. The top is r²SCAN's, whose error differs between kinds of state, so a small shift between two crystals with unlike tops may be the functional's.", "The sites of O are numbered as the structure lists them, and a value without a site is the mean over its atoms.", "A positive shift is a higher binding energy than the reference's. The initial-state part is from the level's depth in the ground state, and the screening part is positive where the hole is screened less well than in the reference. Satellites, vibrations and surfaces are left out.", "The level's depth is from the crystal's own cell, and the screening part from two runs of the supercell with the same settings, with the hole and without. There the hole's atom is a species of its own, and the others may have softer PAW files.", "The reference was calculated at its measured structure.", "The remaining notes are on the crystal's structure and ground state.", "A real form can lie above another if it is made at high pressure or temperature. DFT can also misrank two forms, as r²SCAN puts rutile above anatase, and hcp Co above bcc.", "In a wide-gap oxide of Ti, V, Nb, Ta, Mo or W, the gap in r²SCAN is typically 0 to 15% below the measured edge of absorption, by our tests."], "caution": "The crystal's structure or ground state is in some doubt; see the notes after the results.", "structure": {"cell": {"a": 4.289, "c": 16.211}, "sites": [["La", "4e", 0, 0, 0.3202], ["Mo", "2a", 0, 0, 0], ["O", "4d", 0, 0.5, 0.25], ["O", "8i", 0.231, 0.231, 0.0662]], "relaxed_in": "r²SCAN", "starting_structure": "a calculated one from the Materials Project"}, "values": {"binding_energy_from_the_valence_band_top_eV": 527.83, "binding_energy_shift_eV": -2.17, "initial_state_part_eV": -3.54, "screening_part_eV": 1.37, "binding_energy_from_the_valence_band_top_by_site_eV": {"O1": 527.07, "O2": 528.21}, "binding_energy_shift_by_site_eV": {"O1": -2.93, "O2": -1.79}, "initial_state_part_by_site_eV": {"O1": -4.3, "O2": -3.16}, "screening_part_by_site_eV": {"O1": 1.37, "O2": 1.37}, "counted_from": "the valence band's top", "reference_counted_from": "the Fermi level"}, "ground_state": {"method": "r²SCAN", "program": "our DFT code", "energy_above_hull_meV_per_atom": 84, "magnetic_order": "none"}, "notes_on_the_results": {"notes": ["The remaining notes are on the crystal's structure and ground state.", "The crystal lies 84 meV per atom above another structure of this formula, one from the Materials Project in space group I4_1/acd."]}, "run_times": {"this_property": ["Our DFT code, r²SCAN DFPT permittivity and Born charges with their ground state (9 atoms, 64 k-points, 64-point k-mesh for the density and further k-points of its own for the field's response): 14 s on 4 vCPUs (Intel Xeon).", "pydefect, image-charge correction: 2 s on 4 vCPUs (AMD EPYC).", "Its runs, timed or not, include those on its reference."]}}